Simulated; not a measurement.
{"formula": "Sc2MnCo2", "space_group": "Immm", "property": "magnetocrystalline anisotropy and orbital moments", "method": {"name": "r²SCAN with spin–orbit coupling, in the projected form, by second variation, summed by tetrahedra", "program": "dft", "known_error": "On 20 ferromagnetic metals in our tests, given their measured structures and orders, it had the measured easy direction for 16 and the anisotropy constant within a factor of two for 10, but another order can reverse its sign. r²SCAN has no unique form for spins that can tilt. On 60 random magnets with small cells, in the DFT code but with smearing, older PAW data and coarser k-meshes, the spin–orbit part in its multicollinear form, which we trust less, differed from the projected form's by a median of 21%, and had the other sign for 6. In the projected form, second variation came within 10% of self-consistent runs for 56 of the 58 of those that had both."}, "notes": ["The anisotropy field is 2K/M, the magnetic hardness is √(K/μ₀M²), and the bound on the energy product is for a coercivity as large as that field.", "The anisotropy is for 0 K, and includes the dipolar energy. We haven't tested the orbital moments against measurements.", "The remaining notes are on the crystal's structure and ground state.", "r²SCAN puts the magnetic metals Cr, Fe and Co too low in energy beside many of their compounds, so one that has been made can seem unstable, most of all where that element is among its competing phases.", "r²SCAN can give a metal moments that are too large, or that the real one lacks, and can choose the wrong order."], "values": {"anisotropy_constant_MJ_per_m3": 0.093, "anisotropy_energy_meV_per_magnetic_atom": 0.015, "easy_axis": "c", "hard_axis": "b", "direction_is_clear_of_the_k_point_error": true, "anisotropy_field_T": 0.38, "magnetic_hardness_parameter": 0.56, "bound_on_the_energy_product_kJ_per_m3": 73, "spin_magnetisation_T": 0.61, "orbital_moments_μB": {"spins along c": {"Sc": -0.002, "Mn": 0.019, "Co": 0.052}, "spins along a": {"Sc": -0.007, "Mn": 0.005, "Co": 0.047}}}, "structure": {"cell": {"a": 3.894, "b": 5.211, "c": 7.827}, "sites": [["Sc", "4i", 0, 0, 0.2937], ["Mn", "2b", 0, 0.5, 0.5], ["Co", "4g", 0, 0.2828, 0]], "relaxed_in": "r²SCAN", "starting_structure": "a calculated one from the Alexandria database"}, "ground_state": {"method": "r²SCAN", "program": "dft", "energy_above_hull_meV_per_atom": 87, "magnetic_order": "ferromagnetic"}, "notes_on_the_results": {"notes": ["Spin–orbit coupling is added to the collinear state by second variation. In r²SCAN the spin moments within atomic spheres are Sc −0.35, Mn 3.40, Co 1.10 μB. The magnetic atoms are taken to be those of Mn and Co.", "The easiest direction is c. Spins along a cost 0.0153 meV per magnetic atom more, and along b, the hardest, 0.1623. The barrier between the first two is K = 0.093 MJ/m³, to within about 0.015 from the k-points and how they are summed.", "In meV per magnetic atom, the energy along a less that along c is made of +0.058 from spin–orbit coupling in second variation with smearing, −0.003 from removing the smearing and −0.039 from the dipolar fields between the atoms (without a sample's shape). Half the change in each element's spin–orbit energy is Sc −0.009, Mn +0.079, Co −0.015. That splits what two elements cause together equally between them, and would add up to the first part if second order were exact.", "Orbital moments are means over a site's atoms, projected on orthogonalised (Löwdin) atomic orbitals, in second variation, and positive where parallel to the atom's spin.", "The dipolar part is summed over the spin density of the run without spin–orbit coupling. It leaves out each atom's field on itself, taking an atom to be all the points that lie nearest to it.", "In its projected form, r²SCAN sees the spin density only along the direction that is being tested, so a tilt of the spins away from that direction has no exchange field.", "The finest k-mesh has 4,800 points. The directions' energies are summed on it by tetrahedra, which have no smearing but converge more slowly with the k-mesh. The density, the spin and orbital moments and the elements' shares have a Gaussian smearing of 0.1 eV. The PAW data and the cutoff, of 561 eV, are the defaults of the DFT code."]}, "run_times": {"this_property": ["r²SCAN single point (5 atoms, 600 k-points, spin-polarised): 16 s on 4 vCPUs (Intel Xeon).", "NumPy and SciPy, dipolar sum over the spin density: 2 s on 4 vCPUs (Intel Xeon).", "r²SCAN single point with force-theorem magnetic anisotropy, continued from the converged state (5 atoms, 600 k-points, 4,800-point k-mesh for the non-self-consistent bands, spin-polarised): 1.7 min on 4 vCPUs (Intel Xeon).", "Together these used 8.1 vCPU-minutes."]}}